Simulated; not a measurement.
{"formula": "MgO", "space_group": "Fm-3m", "property": "the gap and the moments in HISS, a hybrid with two range separations", "method": {"name": "a middle-range hybrid, starting from the crystal as relaxed in r²SCAN", "program": "dft", "run_in": "HISS", "in_general": "HISS has exact exchange only at middle range (Lucero et al., 2012). Spin–orbit coupling and zero-point motion are left out. Allowing for those, in our tests it usually beat HSE06 in main-group semiconductors above 1.5 eV (tetrahedral ones mostly within 0.3), copper and silver halides, and wide-gap ionic crystals, though there it stays too narrow. Narrower gaps were too wide, and transition-metal oxides' by up to 3 eV. The DFT code gives the levels and the moments, and our own scripts find the band edges among them.", "caveats": ["The authors of HISS fitted its three parameters partly to the band gaps of a small set of solids, and this crystal may have been among them."]}, "notes": ["The DFT code calculated the crystal as relaxed in r²SCAN, with no atom moved, in HISS, which has exact exchange only at middle range, on PBE: at most 36%, where two electrons are 0.8 Å apart, and none where they meet or are far apart."], "structure": {"cell": {"a": 4.204}, "sites": [["Mg", "4a", 0, 0, 0], ["O", "4b", 0.5, 0.5, 0.5]], "relaxed_in": "r²SCAN", "starting_structure": "a measured one from the Crystallography Open Database"}, "values": {"band_gap_by_HISS_in_eV": 7.8, "excess_of_the_least_direct_gap_over_the_band_gap_by_HISS_in_eV": 0}, "notes_on_the_results": {"notes": ["Band gap (HISS): 7.80 eV, direct, at Γ. r²SCAN's own gap is 5.68 eV, and direct."]}, "run_times": {"this_calculation": ["HISS single point (2 atoms, 7×7×7 k-mesh): 5 s on 16 vCPUs (Intel Xeon)."]}}